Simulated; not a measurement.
{"formula": "LaMg2Pt2", "space_group": "I4/mmm", "property": "relaxed structure and formation energy", "method": {"name": "r²SCAN", "program": "our DFT code", "known_error": "On alloys and other crystals with few anions or none in our tests, it missed measured formation enthalpies by 0.05 eV per atom and volumes by 1.5% on average. Its competing phases and elements may have used any of our builds. Put on one zero, their energies agreed within 0.13 meV per atom in nine of ten, but about one magnetic run in fifty ended in another state."}, "notes": ["A learned potential took the relaxation's first steps, and DFT finished it. No distortion of lower symmetry was looked for, except any that an order of spins or orbitals brings, so the crystal may be unstable against one.", "The values with spin–orbit coupling rest on a further run, with no atom moved. All the others leave it out. In our tests on six compounds, our DFT code and VASP differed by 0.01 eV per atom on average in the coupling's effect on the formation energy.", "The hull is built from a list of measured and predicted phases of these elements, in the same method. Most of those were relaxed by a learned potential and then loosely by DFT, which in a few left the potential's cell as it was.", "In our tests the cohesive energies of 22 transition metals missed by 0.4 eV per atom on average, and a compound carries its elements' errors in proportion.", "The states at the Fermi level are averaged over about 0.1 eV.", "The formation energy is relative to double hcp La, hcp Mg and fcc Pt.", "Our list of phases has no other structure of this formula, so none was compared."], "values": {"formation_energy_eV_per_atom": -0.974, "energy_above_hull_meV_per_atom": 0, "cohesive_energy_eV_per_atom": 4.72, "band_gap_eV": 0.0, "states_at_fermi_level_per_eV_per_atom": 0.41, "unenhanced_sommerfeld_coefficient_mJ_per_K2_per_mol_of_atoms": 0.96, "density_g_per_cm3": 9.09, "volume_Å3_per_atom": 21.12, "magnetic_order": "none", "formation_energy_with_spin_orbit_eV_per_atom": -0.944, "band_gap_with_spin_orbit_eV": 0.0, "states_at_fermi_level_with_spin_orbit_per_eV_per_atom": 0.42, "dimensions_of_bonding": 3, "is_polar": false, "nearest_neighbours_Å": {"Mg–Pt": 2.7, "La–Pt": 3.22}, "neighbours": {"La": "8 Pt at 3.22 Å and 8 Mg at 3.73 Å", "Mg": "4 Pt at 2.70 Å, 4 Mg at 2.91 Å and 4 La at 3.73 Å", "Pt": "4 Mg at 2.70 Å, 1 Pt at 2.75 Å and 4 La at 3.22 Å"}, "lowest_mixture_of_other_formulas": [{"formula": "LaMg5Pt3", "space_group": "Pnma", "share_of_atoms": 0.45, "formation_energy_eV_per_atom": -0.831, "structure_is_by_analogy": true}, {"formula": "LaPt", "space_group": "Cmcm", "share_of_atoms": 0.3, "formation_energy_eV_per_atom": -1.273, "structure_is_from": "the Materials Project"}, {"formula": "Mg3Pt2", "space_group": "C2/c", "share_of_atoms": 0.25, "formation_energy_eV_per_atom": -0.82, "structure_is_from": "our own calculations"}], "energy_above_that_mixture_meV_per_atom": -13}, "structure": {"cell": {"a": 4.117, "c": 12.458}, "sites": [["La", "2a", 0, 0, 0], ["Mg", "4d", 0, 0.5, 0.25], ["Pt", "4e", 0, 0, 0.3898]], "relaxed_in": "r²SCAN", "before_relaxation": {"source": "a calculated one from the Open Quantum Materials Database", "space_group": "I4/mmm", "cell": {"a": 4.119, "c": 12.535}, "sites": [["La", "2a", 0, 0, 0], ["Mg", "4d", 0, 0.5, 0.25], ["Pt", "4e", 0, 0, 0.3904]]}}, "notes_on_the_results": {"notes": ["The relaxed crystal is itself among the listed phases, one from OQMD.", "No lower state came from starting with parallel or opposed spins."]}, "run_times": {"relaxation_and_ground_state": ["The learned potential PET-MAD, first guess at the structure, which DFT may not use (5 atoms): 12 s on 4 vCPUs (AMD EPYC).", "Our DFT code, r²SCAN single point, 8 runs: from 7 s (5 atoms, 288 k-points, light settings) to 18 s (10 atoms, 144 k-points, spin-polarised, light settings) on 4 vCPUs (AMD EPYC), summing to 90 s.", "Our DFT code, r²SCAN single point (10 atoms, 144 k-points, spin-polarised, light settings): 8 s on 16 vCPUs (AMD EPYC).", "Our DFT code, r²SCAN relaxation (5 atoms, 400 k-points, 4 steps): 14 s on 4 vCPUs (AMD EPYC).", "Our DFT code, r²SCAN single point with band energies (5 atoms, 400 k-points, bands at 184 k-points): 16 s on 4 vCPUs (AMD EPYC).", "Our DFT code, r²SCAN single point with density of states (5 atoms, 243 k-points, 1,944-point k-mesh for the density of states): 12 s on 4 vCPUs (AMD EPYC).", "Our DFT code, r²SCAN+SOC single point with density of states (5 atoms, 243 k-points, 1,944-point k-mesh for the density of states): 12 s on 16 vCPUs (AMD EPYC).", "Together these used 15 vCPU-minutes."]}}